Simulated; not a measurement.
{"formula": "Sr2RhAu3Ge4", "space_group": "P-4m2", "property": "optical response and colour of a metal", "method": {"name": "r²SCAN", "program": "dft", "known_error": "In our tests on 21 metals, its reflectance near 633 nm missed the measured one by 4 percentage points in the median, but by 19 to 28 in copper, TiN and AuAl₂, and in an earlier test by 38 in VN."}, "notes": ["The spectrum is that of independent particles, without local fields or spin–orbit coupling. The free electrons' damping isn't calculated, but taken as 0.1 eV. The transitions between bands are smeared by 0.1 eV, and their lifetimes, which would smooth peaks and dips, are left out.", "A reflectance is a flat surface's at normal incidence, and the colour is that of its mirror reflection in daylight. They and ε are means over polarisations. The film is free-standing and has that mean ε, and the sunlight is AM1.5G. The sphere is far smaller than the wavelength, and a value for a range is a mean over photon energy. The dip is the lowest clear local minimum from 390 to 750 nm, and its place is only rough.", "r²SCAN puts the filled d bands of Au too high, so any transitions from them begin too low, in a true metal by some tenths of an eV.", "The lowest plasmon is taken as the first energy at which ε₁ rises through zero with an ε₂ under 2, or under 5 if that zero is sharp. The strongest peak of energy loss can lie far higher. Over 8 eV ε₁ often grazes zero, so the plasmon can be many eV wide, and another zero could have counted. Its energy hasn't been tested against measurement."], "values": {"unscreened_plasma_energy_of_free_electrons_eV": 4.89, "least_unscreened_plasma_energy_over_polarisations_eV": 2.92, "polarisation_of_plasmon_and_onset": "across c", "lowest_plasmon_eV": 13.19, "interband_onset_eV": null, "reflectance_percent": {"450 nm": 42, "550 nm": 50, "633 nm": 62, "650 nm": 63}, "permittivity_at_633_nm": {"ε1": -7.6, "ε2": 11}, "dip_in_reflectance": {"wavelength_nm": 420, "reflectance_percent": 36}, "interband_ε2": {"0.5 eV": 45, "0.75 eV": 41, "1 eV": 34, "1.25 eV": 27, "1.5 eV": 17, "2 eV": 10, "3 eV": 8.3, "5 eV": 7.0}, "plasmonic_quality_−ε1/ε2_at_633_nm": 0.67, "colour_CIELAB": {"L*": 78, "a*": 5, "b*": 11, "C*": 12}, "sunlight_absorbed_by_an_opaque_piece_percent": 37, "daylight_through_a_10_nm_film_percent": 42, "width_of_hyperbolic_range_eV": 0.0, "absorption_of_a_small_sphere_in_water_um2_per_um3": {"400 to 700 nm": 26, "700 to 1350 nm": 5.0}, "mean_interband_ε2_from_800_to_2500_nm": 32}, "structure": {"cell": {"a": 4.443, "c": 10.557}, "sites": [["Sr", "2g", 0, 0.5, 0.2482], ["Rh", "1a", 0, 0, 0], ["Au", "1b", 0.5, 0.5, 0], ["Au", "2g", 0, 0.5, 0.6371], ["Ge", "1c", 0.5, 0.5, 0.5], ["Ge", "1d", 0, 0, 0.5], ["Ge", "2g", 0, 0.5, 0.8815]], "relaxed_in": "r²SCAN", "starting_structure": "a calculated one from the Alexandria database"}, "ground_state": {"method": "r²SCAN", "program": "dft", "energy_above_hull_meV_per_atom": 57, "magnetic_order": "none"}, "notes_on_the_results": {"notes": ["The free electrons' plasma energy is 4.89 eV (5.6 across c and 2.9 along c). The plasmon is given for light polarised across c, where the crystal conducts best. That polarisation's ε₁ first rises through zero at 2.96 eV, but with an ε₂ of 7.2 that is too damped to count as a plasmon. The lowest zero that is sharp, or has little loss, is the plasmon at 13.19 eV.", "Up to 8 eV, the mean ε₂ of the transitions between bands has a local peak of 9.9 at 3.2 eV. For light polarised across c, the ε₂ of the transitions between bands is already over 1 at 0.3 eV, the lowest energy that is looked at, so no onset is given. A clear window, in which it stays under 1 just above the plasmon, is looked for only where the plasmon lies under 5 eV.", "At 633 nm, depending on the polarisation, it reflects 65% across c and 57% along c, a contrast of 8 points.", "Between 0.5 and 5 eV, a small sphere of it in water absorbs with its most prominent peak at 2.77 eV, where its cross-section for each volume is 36 μm² per μm³ and ε is −2.2 + 6.6i for the polarisation that absorbs most. By 5 eV that cross-section has risen further, to 56. The sphere's plasmon needs ε₁ near −3.5 and a small ε₂.", "From 5.18 eV to 6.03 eV, ε₁ is negative for one polarisation and positive for another, and that is the widest of several such stretches. But to count as hyperbolic it has to be larger in size than ε₂ in both, and no such range is 0.05 eV wide. Within that stretch it comes nearest at 5.81 eV, where ε is 0.67 + 6.4i across c and −0.84 + 7.9i along c."]}, "run_times": {"this_property": ["r²SCAN single point with independent-particle optics (10 atoms, 294 k-points, 147-point k-mesh for the optics, 153 bands, k·p interpolation between the k-points): 1.7 min on 4 vCPUs (AMD EPYC)."]}}